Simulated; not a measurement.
{"formula": "TaNiPt", "space_group": "Ama2", "property": "Bader charges", "method": {"name": "r²SCAN, with Bader's analysis of the density", "program": "our DFT code", "known_error": "In our tests on over 100 crystals, our DFT code's and VASP's mean charges of an element differed by 0.01 e in the median, and by about 0.3 e at most, in perchlorates, where our DFT code's match a calculation with all the electrons."}, "notes": ["A Bader charge is not an oxidation state: in a salt it's usually smaller, and in an alloy it also counts how the atoms share the space.", "Our own script averages the atoms' charges, and gives any maximum of the density on a bond between two like atoms of a non-metal or metalloid to those atoms.", "Electrons between the atoms, as in an electride, count as an atom's unless the density has a maximum there.", "The values leave out spin–orbit coupling."], "structure": {"cell": {"a": 4.609, "b": 4.641, "c": 8.179}, "sites": [["Ta", "4b", 0.25, 0.2356, 0], ["Ni", "4b", 0.25, 0.224, 0.3433], ["Pt", "4b", 0.25, 0.2242, 0.6712]], "relaxed_in": "r²SCAN", "starting_structure": "a calculated one from the Open Quantum Materials Database"}, "values": {"mean_charges_e": {"Ta": 1.58, "Ni": -0.37, "Pt": -1.21}, "mean_basin_volumes_Å3": {"Ta": 12.5, "Ni": 12.3, "Pt": 18.9}}, "ground_state": {"method": "r²SCAN", "program": "our DFT code", "energy_above_hull_meV_per_atom": 1, "magnetic_order": "none"}, "run_times": {"this_property": ["Our DFT code, r²SCAN single point with Bader charges (6 atoms, 972 k-points): 40 s on 4 vCPUs (AMD EPYC)."]}}